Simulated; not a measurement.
{"formula": "Cu2Ga2SeS3", "space_group": "C2", "property": "point defect", "of": {"defect": "Se on S's site", "site": ["S", "4c", 0.2498, 0.2355, 0.2522]}, "method": {"name": "DD-RSH-CAM supercell at one k-point, with the atoms held where r²SCAN left them after a search in PBEsol, and corrected for its size", "program": "VASP 6.6.1, with our DFT code for the band gap and the permittivities, and pydefect 0.10.1 for the correction", "known_error": "This sort of defect wasn't checked systematically, but donors' levels deeper than 0.1 eV were 0.4 eV from measured ones on average, and anion vacancies' 0.2 eV."}, "notes": ["An electron that might trap itself beside it wasn't sought. Only the nearest neighbours are listed, so longer bonds may be left out.", "The remaining notes are on the crystal's structure and ground state.", "r²SCAN puts Cu's and Ag's filled d levels too high, so such a compound's gap is typically 0.6 to 1.1 eV too narrow, and can close."], "structure": {"cell": {"a": 11.926, "b": 5.38, "c": 5.397, "beta": 116.67}, "sites": [["Cu", "4c", 0.1324, 0, 0.8679], ["Ga", "4c", 0.1267, 0.4804, 0.3825], ["Se", "2a", 0, 0.7444, 0], ["S", "2b", 0, 0.2353, 0.5], ["S", "4c", 0.2498, 0.2355, 0.2522]], "relaxed_in": "r²SCAN", "starting_structure": "a calculated one from the Open Quantum Materials Database"}, "values": {"host_band_gap_eV": 2.52, "stable_charges": [0], "transition_levels": []}, "ground_state": {"method": "r²SCAN", "program": "our DFT code", "energy_above_hull_meV_per_atom": 5, "magnetic_order": "none"}, "notes_on_the_results": {"notes": ["Charges from +2 to −2 were calculated, in a supercell of 48 atoms whose images lie 10.0 Å apart. There, at one mean-value k-point, away from Γ, VASP relaxed 16 defect structures with PBEsol, and then, with r²SCAN, the best at each charge that the defect held. A relaxation stops, often at its first step in the second functional, once it is predicted to gain under 4 meV more in the first or 8 meV in the second, and that gain is counted. One that runs out of steps may have up to 50 meV left. The size correction (after Kumagai and Oba) uses a static permittivity of 9.9 to 10.7 by axis. Of two sites it is on the one that is lowest at a charge of 0, by 0.03 eV in PBEsol. Its other charges were started only there, and on another site its levels may differ.", "VASP then ran DD-RSH-CAM on one of the defect's structures and on the perfect cell, with the atoms held. Those are the states that were stable in r²SCAN or might become so, and the hybrid hasn't tested any other charge. The valence-band top is the perfect cell's highest level, moved by r²SCAN's step from its k-point to the true top, and the gap of 2.5 eV is DD-RSH-CAM's by our DFT code. DD-RSH-CAM's share of exact exchange falls from 100% at short range to 13% at long range, which is the inverse of the crystal's electronic permittivity, and is half way between at 0.4 Å. In our tests DD-RSH-CAM gives Cu₂O its measured gap, but makes those of CuCl, CuBr and CuI 0.5 to 0.8 eV too wide.", "The defect is neutral at every Fermi level, with no level found in the gap. No positive state was found to be stable in the gap. No negative state was found to be stable in the gap.", "Counting from the valence-band top, the study from r²SCAN's energies, in HSE06's gap of 1.9 eV, has no level in the gap.", "At a charge of 0, it has 2 Ga at 2.40 Å and 2 Cu at 2.41 Å, where S had 2 Cu at 2.29 Å and 2 Ga at 2.31 Å."]}, "run_times": {"this_property": ["Our DFT code, r²SCAN DFPT permittivity and Born charges with their ground state (8 atoms, 128 k-points, 432-point k-mesh for the density and further k-points of its own for the field's response): 3.0 min on 16 vCPUs (Intel Xeon).", "Our DFT code, RPA@r²SCAN dielectric matrix at one q-point with its ground state (8 atoms, 4 k-points, 645 empty bands, 150 eV screening cutoff): 11 s on 16 vCPUs (AMD EPYC).", "Our DFT code, DD-RSH-CAM single point (8 atoms, 5×5×5 k-mesh): 1.8 min on 16 vCPUs (AMD EPYC).", "Our DFT code, r²SCAN single point (8 atoms, 60 k-points): 6 s on 4 vCPUs (AMD EPYC).", "Our DFT code, HSE06 single point (8 atoms, 5×5×5 k-mesh): 72 s on 16 vCPUs (AMD EPYC).", "Our DFT code, r²SCAN single point with band energies (8 atoms, 128 k-points, bands at 4 k-points): 9 s on 4 vCPUs (AMD EPYC).", "Our DFT code, r²SCAN DFPT Γ-point phonons, permittivity and Born charges with their ground state (8 atoms, 128 k-points, 432-point k-mesh for the density and further k-points of its own for the field's response): 2.0 min on 16 vCPUs (AMD EPYC).", "pydefect, finite-size charge corrections, 13 runs: 2 to 3 s each on 4 vCPUs (AMD EPYC), summing to 27 s.", "Its runs, timed or not, include those on the perfect crystal, and the semilocal search for the defect's structures."]}}